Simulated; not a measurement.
{"title": "The residual resistivity of Rh (fcc) with H between the sites, 5.8 for each 100 of all its sites", "composition, at.%": {"Rh": 94.5, "H": 5.5}, "the perfect crystal": "Rh (fcc), Fm-3m (225)", "series": ["The residual resistivity of Rh (fcc) with H between the sites", "The residual resistivity of Rh (fcc) with defects, about 6 for each 100 of all the crystal's sites", "The residual resistivity of conductors with H between the sites, about 6 for each 100 of all the crystal's sites"], "method": "The Kubo–Greenwood formula, summed by our own script on the levels and velocities of plane-wave PAW DFT in VASP 6.6.1, in r²SCAN, PBEsol and LDA, all on structures that PBEsol relaxed at 400 eV on 2×2×2 k-points. Each method has one self-consistent run on each cell, on 8 other inequivalent k-points, at 400 eV, with a Gaussian smearing of 0.1 eV and the PBE PAW datasets H and Rh. The runs have no spin, and no moments were tried. A periodic cell conducts perfectly by itself, so each one's conductivity, as a mean over directions, was summed with an added scattering rate η of 0.1 to 0.5 eV (a Lorentzian's half width), and fitted to 1/(ρ + aη) + cη. The result is the cells' mean ρ, and the extrapolation is our own. The atoms are at rest, so it leaves out phonons, as well as grain boundaries, surfaces, spin–orbit coupling and localisation beyond the cell.", "structures found by": "Three supercells of different shapes each had 208 Rh sites. In each, 12 H atoms were put at random, but at least 2.1 Å apart, on images of one place. That place is the lowest that the learned potential PET-MAD found for a lone one, by relaxing it from 3 holes and points between neighbours. Each cell was shaken and relaxed on PET-MAD, and PBEsol then relaxed its atoms and its cell. The disorder is frozen in, and wasn't annealed. We didn't calculate whether the crystal would hold so much, or would hold it in this form, so a real film may instead have other defects, clusters or a second phase.", "our tests": "We compared about 680 of our results with about 3 defects for each 100 sites, in PBEsol, with the dilute limit by another method and program, which they needn't match exactly. In hosts with ample carriers, about 530 defects with no spin gave a median of 0.99 times that limit, with four fifths between 0.78 and 1.22 times, and all between 0.3 and 2.5. Another 70 weak scatterers, whose limit is under 5 µΩ·cm, gave 0.8 to 2.3 times, and 34 that were run with spin 0.2 to 1.9. In semimetals and other hosts with few carriers, 46 gave 0.1 to 3.3 times. That leaves out the cases that we call unresolved and ten whose guests lay in another place, and no larger amount was compared. The functionals share these errors, so their spread is no bound on them.", "lab check": "This method narrowly passed its lab check on crystals. r²SCAN (or PBEsol, for three with moments) was off by a factor of 1.32 on average, where our limit for passing is 1.35, against the measured residual resistivities of 21 crystals with 2 to 26% of vacancies or solutes. It gave 0.6 to 1.3 times the measured value, but 3.5 times for one nitride whose perfect crystal is unstable. It put in the right order all ten pairs that differ only in amount, and whose measured values differ by over 20%. None had interstitials or exchanged atoms, and none was of NiAl, TiN, Ru, Mo, Rh or Ir.", "doubts": ["The perfect crystal should give zero, but gives 0.31 µΩ·cm in r²SCAN, 0.33 µΩ·cm in PBEsol and 0.32 µΩ·cm in LDA, as the fit can take low transitions between a crystal's own bands for scattering. This value may be too high by about as much.", "Some of these results are doubtful; see the notes after them."], "the methods' range, as % of their mean": 0, "each element's rough share of the states at the Fermi level within the atoms' spheres, in r²SCAN, %": {"Rh": 100, "H": 0}, "the first cell": {"vectors, Å": [[3.792, -9.464, 9.466], [3.788, -7.582, -11.368], [13.257, 5.678, 0.005]], "atoms, Å": [["H", 11.36, -5.69, 0.0], ["H", 11.36, 0.01, 1.89], ["H", 7.58, -1.89, 3.8], ["H", 17.05, -5.68, -5.67], ["H", 11.36, -11.37, 1.89], ["H", 11.36, -3.79, -1.9], ["H", 5.68, -3.79, 3.8], ["H", 3.79, -7.58, 1.89], ["H", 9.47, -7.59, 3.79], ["H", 3.78, -1.88, -0.01], ["H", 11.36, -3.78, -9.48], ["H", 15.15, -1.9, 3.81], ["Rh", 17.05, -3.78, -9.47], ["Rh", 17.05, -5.67, -7.61], ["Rh", 17.04, -7.62, -5.67], ["Rh", 15.16, -11.36, -3.79], ["Rh", 17.05, -9.48, -3.78], ["Rh", 18.95, -7.59, -3.77], ["Rh", 15.16, -13.26, -1.94], ["Rh", 17.06, -11.36, -1.9], ["Rh", 18.94, -9.47, -1.89], ["Rh", 11.36, -5.72, -9.48], ["Rh", 13.3, -3.79, -9.47], ["Rh", 15.16, -1.89, -9.47], ["Rh", 9.44, -9.43, -7.58], ["Rh", 11.37, -7.54, -7.57], ["Rh", 13.26, -5.68, -7.57], ["Rh", 15.15, -3.78, -7.58], ["Rh", 9.46, -11.37, -5.63], ["Rh", 11.37, -9.47, -5.64], ["Rh", 13.26, -7.58, -5.67], ["Rh", 15.12, -5.68, -5.68], ["Rh", 17.05, -3.75, -5.68], ["Rh", 9.47, -13.26, -3.78], ["Rh", 11.37, -11.37, -3.78], ["Rh", 13.26, -9.48, -3.78], ["Rh", 15.15, -7.59, -3.78], ["Rh", 17.05, -5.69, -3.75], ["Rh", 9.47, -15.15, -1.9], ["Rh", 11.36, -13.26, -1.9], ["Rh", 13.26, -11.36, -1.9], ["Rh", 15.16, -9.47, -1.9], ["Rh", 17.05, -7.58, -1.89], ["Rh", 15.16, -11.32, 0.0], ["Rh", 17.06, -9.47, 0.0], ["Rh", 18.94, -7.58, 0.0], ["Rh", 5.67, -7.57, -9.47], ["Rh", 7.57, -5.69, -9.47], ["Rh", 9.44, -3.8, -9.48], ["Rh", 5.68, -9.45, -7.58], ["Rh", 7.57, -7.57, -7.57], ["Rh", 9.46, -5.69, -7.57], ["Rh", 11.37, -3.79, -7.54], ["Rh", 13.27, -1.89, -7.57], ["Rh", 15.15, 0.0, -7.57], ["Rh", 5.72, -11.36, -5.68], ["Rh", 7.57, -9.46, -5.67], ["Rh", 9.46, -7.57, -5.67], ["Rh", 11.37, -5.69, -5.68], ["Rh", 13.26, -3.79, -5.68], ["Rh", 15.15, -1.89, -5.68], ["Rh", 7.57, -11.37, -3.78], ["Rh", 9.47, -9.47, -3.79], ["Rh", 11.37, -7.58, -3.79], ["Rh", 13.27, -5.69, -3.79], ["Rh", 15.15, -3.78, -3.79], ["Rh", 7.58, -13.26, -1.89], ["Rh", 9.47, -11.37, -1.9], ["Rh", 11.36, -9.47, -1.9], ["Rh", 13.27, -7.59, -1.9], ["Rh", 15.16, -5.69, -1.9], ["Rh", 17.05, -3.79, -1.9], ["Rh", 7.58, -15.15, -0.01], ["Rh", 9.46, -13.26, -0.01], ["Rh", 11.36, -11.36, -0.04], ["Rh", 13.27, -9.46, -0.01], ["Rh", 15.16, -7.58, 0.0], ["Rh", 17.05, -5.69, 0.0], ["Rh", 13.3, -11.36, 1.9], ["Rh", 15.16, -9.46, 1.89], ["Rh", 17.05, -7.58, 1.89], ["Rh", 3.79, -7.57, -7.58], ["Rh", 5.67, -5.69, -7.58], ["Rh", 7.57, -3.83, -7.57], ["Rh", 5.68, -7.57, -5.68], ["Rh", 7.57, -5.69, -5.68], ["Rh", 9.47, -3.8, -5.68], ["Rh", 11.37, -1.89, -5.68], ["Rh", 13.26, 0.0, -5.68], ["Rh", 5.69, -9.46, -3.78], ["Rh", 7.57, -7.58, -3.79], ["Rh", 9.46, -5.69, -3.8], ["Rh", 11.37, -3.79, -3.83], ["Rh", 13.27, -1.89, -3.8], ["Rh", 15.15, 0.0, -3.79], ["Rh", 5.68, -11.37, -1.9], ["Rh", 7.57, -9.48, -1.9], ["Rh", 9.46, -7.59, -1.91], ["Rh", 11.36, -5.72, -1.93], ["Rh", 13.3, -3.79, -1.91], ["Rh", 15.16, -1.89, -1.9], ["Rh", 7.57, -11.37, -0.01], ["Rh", 9.46, -9.47, -0.01], ["Rh", 11.37, -7.62, -0.01], ["Rh", 13.31, -5.7, 0.0], ["Rh", 15.15, -3.8, -0.01], ["Rh", 7.57, -13.26, 1.89], ["Rh", 9.43, -11.37, 1.89], ["Rh", 11.37, -9.44, 1.89], ["Rh", 13.27, -7.58, 1.9], ["Rh", 15.16, -5.69, 1.89], ["Rh", 17.06, -3.84, 1.89], ["Rh", 13.27, -9.46, 3.79], ["Rh", 15.16, -7.58, 3.79], ["Rh", 17.05, -5.69, 3.79], ["Rh", 3.79, -5.68, -5.69], ["Rh", 5.67, -3.8, -5.68], ["Rh", 7.58, -1.9, -5.64], ["Rh", 3.79, -7.57, -3.79], ["Rh", 5.68, -5.69, -3.79], ["Rh", 7.57, -3.8, -3.79], ["Rh", 9.47, -1.89, -3.8], ["Rh", 11.37, 0.0, -3.79], ["Rh", 13.26, 1.89, -3.79], ["Rh", 5.68, -7.58, -1.9], ["Rh", 7.57, -5.69, -1.91], ["Rh", 9.42, -3.78, -1.91], ["Rh", 11.36, -1.86, -1.9], ["Rh", 13.26, 0.0, -1.9], ["Rh", 5.69, -9.48, -0.01], ["Rh", 7.57, -7.58, -0.01], ["Rh", 9.42, -5.69, 0.0], ["Rh", 11.36, -3.75, 0.03], ["Rh", 13.27, -1.89, -0.01], ["Rh", 15.15, 0.01, -0.02], ["Rh", 5.69, -11.37, 1.89], ["Rh", 7.57, -9.48, 1.88], ["Rh", 9.46, -7.59, 1.86], ["Rh", 11.37, -5.68, 1.93], ["Rh", 13.27, -3.8, 1.89], ["Rh", 15.12, -1.9, 1.86], ["Rh", 7.57, -11.37, 3.78], ["Rh", 9.46, -9.51, 3.79], ["Rh", 11.41, -7.58, 3.79], ["Rh", 13.26, -5.69, 3.79], ["Rh", 15.15, -3.84, 3.8], ["Rh", 13.27, -7.57, 5.68], ["Rh", 15.16, -5.69, 5.69], ["Rh", 17.05, -3.8, 5.69], ["Rh", 15.15, 1.88, -5.68], ["Rh", 3.79, -3.8, -3.8], ["Rh", 5.68, -1.9, -3.79], ["Rh", 7.58, -0.01, -3.78], ["Rh", 3.79, -5.68, -1.91], ["Rh", 5.69, -3.8, -1.91], ["Rh", 7.57, -1.89, -1.9], ["Rh", 9.47, 0.0, -1.9], ["Rh", 11.37, 1.9, -1.9], ["Rh", 13.25, 3.78, -1.89], ["Rh", 3.79, -7.58, -0.05], ["Rh", 5.69, -5.68, -0.02], ["Rh", 7.57, -3.79, -0.01], ["Rh", 9.46, -1.89, -0.01], ["Rh", 11.37, 0.0, -0.04], ["Rh", 13.26, 1.9, -0.01], ["Rh", 5.72, -7.58, 1.88], ["Rh", 7.58, -5.68, 1.88], ["Rh", 9.47, -3.79, 1.89], ["Rh", 11.37, -1.93, 1.89], ["Rh", 13.29, 0.01, 1.89], ["Rh", 5.69, -9.48, 3.79], ["Rh", 7.54, -7.58, 3.79], ["Rh", 9.48, -5.65, 3.79], ["Rh", 11.37, -3.8, 3.8], ["Rh", 13.23, -1.91, 3.8], ["Rh", 15.15, 0.04, 3.8], ["Rh", 5.68, -11.37, 5.67], ["Rh", 7.57, -9.47, 5.68], ["Rh", 9.47, -7.57, 5.72], ["Rh", 11.38, -5.68, 5.69], ["Rh", 13.26, -3.8, 5.69], ["Rh", 15.16, -1.9, 5.73], ["Rh", 11.37, -7.57, 7.57], ["Rh", 13.27, -5.68, 7.58], ["Rh", 15.16, -3.79, 7.58], ["Rh", 1.89, -3.79, -1.91], ["Rh", 3.79, -1.9, -1.94], ["Rh", 5.69, 0.0, -1.9], ["Rh", 3.79, -3.82, -0.01], ["Rh", 5.71, -1.89, -0.01], ["Rh", 7.58, 0.01, -0.01], ["Rh", 9.47, 1.9, -0.01], ["Rh", 11.37, 3.79, 0.0], ["Rh", 3.79, -5.64, 1.88], ["Rh", 5.68, -3.79, 1.85], ["Rh", 7.58, -1.89, 1.85], ["Rh", 9.44, 0.01, 1.89], ["Rh", 11.37, 1.93, 1.9], ["Rh", 3.82, -7.58, 3.82], ["Rh", 5.69, -5.71, 3.79], ["Rh", 7.61, -3.82, 3.79], ["Rh", 9.51, -1.9, 3.8], ["Rh", 11.36, 0.0, 3.83], ["Rh", 5.69, -7.58, 5.69], ["Rh", 7.58, -5.68, 5.7], ["Rh", 9.48, -3.79, 5.7], ["Rh", 11.37, -1.9, 5.7], ["Rh", 5.68, -9.46, 7.57], ["Rh", 7.57, -7.57, 7.58], ["Rh", 9.47, -5.67, 7.58], ["Rh", 1.85, -1.89, 0.0], ["Rh", 3.78, 0.04, 0.0], ["Rh", 5.68, 1.89, -0.01], ["Rh", 1.89, -3.78, 1.89], ["Rh", 3.78, -1.88, 1.92], ["Rh", 5.68, 0.02, 1.89], ["Rh", 3.75, -3.78, 3.79], ["Rh", 3.79, -5.68, 5.7], ["Rh", 3.79, -7.57, 7.58], ["Rh", 7.58, -17.04, -1.9]]}, "notes_on_the_results": {"doubts": ["In r²SCAN, PBEsol and LDA a higher range of η moves the value by over 20%."]}, "run_times": ["relaxations with the learned potential PET-MAD, and not DFT, 5 runs (59 to 220 atoms): 24 to 39 s each on 4 vCPUs (AMD EPYC).", "PBEsol relaxation, in VASP, 4 runs (208 to 220 atoms): 1,369 to 1,927 s each on 32 vCPUs (AMD EPYC, Intel Xeon).", "r²SCAN single point with optical matrix elements, in VASP, 6 runs (208 to 220 atoms): 2,583 to 6,335 s each on 32 vCPUs (AMD EPYC, Intel Xeon).", "PBEsol single point with optical matrix elements, in VASP, 6 runs (208 to 220 atoms): 1,540 to 4,182 s each on 32 vCPUs (AMD EPYC, Intel Xeon).", "LDA single point with optical matrix elements, in VASP, 6 runs (208 to 220 atoms): 1,987 to 4,419 s each on 32 vCPUs (AMD EPYC)."]}